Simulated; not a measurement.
{"formula": "Ra3SrSn2O6", "space_group": "P-3m1", "property": "Mössbauer parameters", "of": {"nucleus": "119Sn"}, "method": {"name": "r²SCAN", "program": "dft", "known_error": "In our tests its isomer shifts missed 27 measured ones by 0.12 mm/s on average, and its splittings were typically a quarter off, and too large for tin(II)."}, "notes": ["The parameters are for atoms at rest. Velocities are for the γ ray of 23.87 keV. The splitting has the sign of eQVzz, for the excited level's tabulated quadrupole moment Q of −132 mb (Stone, IAEA, INDC(NDS)-0833, 2021).", "The isomer shift is against CaSnO₃ or SnO₂, from the density at the nucleus by a straight line that is fitted to the measured shifts of 27 sites. How well it ranks similar crystals hasn't been tested.", "Spin–orbit coupling is left out, which can move the gradients at and beside Sn. In our tests it moved some heavy elements' by next to nothing, and Bi's in Bi₂Se₃ by over half.", "The remaining notes are on the crystal's structure and ground state.", "Nearly all the compounds of Ra from which the hull is built are copies of like elements' compounds, so a missing competing phase is likelier than usual.", "The gap in r²SCAN is typically 20 to 30% too narrow, by our tests."], "structure": {"cell": {"a": 6.318, "c": 7.324}, "sites": [["Ra", "1a", 0, 0, 0], ["Ra", "2d", "1/3", "2/3", 0.3727], ["Sr", "1b", 0, 0, 0.5], ["Sn", "2d", "1/3", "2/3", 0.8498], ["O", "6i", 0.177, 0.823, 0.7003]], "relaxed_in": "r²SCAN", "starting_structure": "a guess, made by putting other elements into another crystal's structure, with its cell estimated from like compounds, by learned potentials and a fit to DFT's volumes"}, "values": {"sites": {"Sn": {"isomer_shift_mm_per_s": 1.79, "quadrupole_splitting_mm_per_s": 2.05, "Vzz_1e21_V_per_m2": -24.8, "asymmetry": 0, "Vzz_axis": "along c"}}}, "ground_state": {"method": "r²SCAN", "program": "dft", "energy_above_hull_meV_per_atom": 0, "magnetic_order": "none"}, "notes_on_the_results": {"notes": ["By Löwdin's projections, Sn's valence shell holds 1.22 s and 1.79 p electrons, of which the p orbital along the axis of Vzz holds 0.83 electrons, and the two across it 0.48 each on average. These counts move charge from anions to cations, so they compare only between sites with like neighbours, and to about 0.03 electron. In our tests such counts followed large changes of a gradient, but not always those of about 10%. In a few test crystals an s electron was worth about +3.6 mm/s of shift, and a p electron −0.4."]}, "run_times": {"this_property": ["r²SCAN single point with electric field gradients (12 atoms, 144 k-points): 21 s on 4 vCPUs (Intel Xeon).", "r²SCAN single point (12 atoms, 144 k-points): 29 s on 4 vCPUs (Intel Xeon).", "Together these used 3.3 vCPU-minutes."]}}